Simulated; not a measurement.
{"formula": "Na4GeSe4·14H2O", "space_group": "C2", "property": "band gap under pressure", "method": {"name": "r²SCAN+rVV10, from cells of slightly less and more volume with the shape and atoms relaxed, at 0 K", "program": "dft", "known_error": "In our tests of r²SCAN on nine mostly stiff crystals without moments, the gap's dE/d ln V was on average 1.0 eV from the measured one and its dE/dP 7 meV per GPa, though a soft crystal's error per GPa can be many times that."}, "notes": ["Its molecules, chains or layers are only weakly bound to one another, so the modulus, and any slope per GPa, is rough.", "The remaining notes are on the crystal's structure and ground state.", "The gap in r²SCAN+rVV10 is typically 20 to 30% too narrow, by our tests."], "values": {"gap_slope_with_pressure_meV_per_GPa": 83.2, "gap_slope_with_log_volume_eV": -1.9, "least_direct_gap_slope_with_log_volume_eV": -2.25, "hydrostatic_bulk_modulus_GPa": 22.8}, "structure": {"cell": {"a": 12.746, "b": 10.876, "c": 8.043, "beta": 107.72}, "sites": [["Na", "4c", 0.1445, 0, 0.5898], ["Na", "4c", 0.1659, 0.2955, 0.3211], ["Ge", "2a", 0, 0.7152, 0], ["O", "4c", 0.0072, 0.0229, 0.3069], ["O", "4c", 0.0298, 0.2836, 0.8159], ["O", "4c", 0.141, 0.7858, 0.5533], ["O", "4c", 0.1416, 0.2147, 0.5785], ["O", "4c", 0.1709, 0.151, 0.0929], ["O", "4c", 0.1869, 0.4916, 0.4779], ["O", "4c", 0.2229, 0.437, 0.1416], ["H", "4c", 0.0386, 0.9674, 0.2379], ["H", "4c", 0.0104, 0.1042, 0.2604], ["H", "4c", 0.0404, 0.3729, 0.8294], ["H", "4c", 0.0823, 0.247, 0.9199], ["H", "4c", 0.091, 0.2439, 0.6399], ["H", "4c", 0.1034, 0.7298, 0.6119], ["H", "4c", 0.1139, 0.7662, 0.4297], ["H", "4c", 0.1213, 0.5334, 0.4025], ["H", "4c", 0.1514, 0.0636, 0.0845], ["H", "4c", 0.1693, 0.4898, 0.0599], ["H", "4c", 0.1804, 0.4984, 0.5941], ["H", "4c", 0.213, 0.241, 0.6592], ["H", "4c", 0.248, 0.1506, 0.095], ["H", "4c", 0.2345, 0.9022, 0.9306], ["Se", "4c", 0.0484, 0.5893, 0.7946], ["Se", "4c", 0.1504, 0.8408, 0.1378]], "relaxed_in": "r²SCAN+rVV10", "starting_structure": "a measured one from the Crystallography Open Database"}, "ground_state": {"method": "r²SCAN+rVV10", "program": "dft", "energy_above_hull_meV_per_atom": 0, "band_gap_eV": 2.73, "magnetic_order": "none"}, "notes_on_the_results": {"notes": ["With 2% less and more volume (steps of 0.02 in ln V), and the shape and atoms relaxed, the pressure changes by +0.48 and −0.43 GPa, which is a bulk modulus of 22.8 GPa. Each 1% of volume changes a by 0.34%, b by 0.32% and c by 0.35%, and the angles too.", "The r²SCAN+rVV10 gap changes by +37 meV when squeezed and by −38 meV when stretched, so dE/d ln V is −1.90 eV and dE/dP is 83.2 meV per GPa.", "The least direct gap changes by +46 meV when squeezed and by −44 meV when stretched, so its dE/d ln V is −2.25 eV and its dE/dP is 98.8 meV per GPa.", "The remaining notes are on the crystal's structure and ground state.", "Its volume ends 5% smaller than in the measured structure from which it began. The calculation leaves out thermal and zero-point expansion."]}, "run_times": {"this_property": ["r²SCAN+rVV10 relaxation in a fixed cell, 7 runs (51 atoms, 80 k-points): from 40 s (2 steps) to 82 s (6 steps) on 16 vCPUs (Intel Xeon), summing to 7.5 min.", "r²SCAN+rVV10 single point with band energies, 3 runs (51 atoms, 18 k-points): from 23 s (bands at 52 k-points) to 28 s (bands at 31 k-points) on 16 vCPUs (Intel Xeon), summing to 77 s.", "Together these used 2.4 vCPU-hours."]}}